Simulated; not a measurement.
{"formula": "YRh3Si7", "space_group": "R-3c", "property": "relaxed structure and formation energy", "method": {"name": "r²SCAN", "program": "dft", "known_error": "On alloys and other crystals with few anions or none in our tests, it missed measured formation enthalpies by 0.05 eV per atom and volumes by 1.5% on average. Its competing phases and elements may have used any of our builds. Put on one zero, their energies agreed within 0.13 meV per atom in nine of ten, but about one magnetic run in fifty ended in another state."}, "notes": ["A learned potential took the relaxation's first steps, and DFT finished it. No distortion of lower symmetry was looked for, except any that an order of spins or orbitals brings, so the crystal may be unstable against one.", "The hull is built from a list of measured and predicted phases of these elements, in the same method. Most of those were relaxed by a learned potential and then loosely by DFT, which in a few left the potential's cell as it was.", "In our tests the cohesive energies of 22 transition metals missed by 0.4 eV per atom on average, and a compound carries its elements' errors in proportion.", "The states at the Fermi level are averaged over about 0.1 eV.", "A label such as Si1 counts that element's sites, in the structure's order.", "The formation energy is relative to hcp Y (ferromagnetic in r²SCAN, unlike the real metal; the moments lower that metal by about 40 meV per Y atom), fcc Rh and diamond Si.", "Our list of phases has no other structure of this formula, so none was compared."], "structure": {"cell": {"a": 7.594, "c": 19.873}, "sites": [["Y", "6b", 0, 0, 0], ["Rh", "18e", 0.3203, 0, 0.25], ["Si", "6a", 0, 0, 0.25], ["Si", "36f", 0.0114, 0.2008, 0.1374]], "relaxed_in": "r²SCAN", "before_relaxation": {"source": "a calculated one from the Alexandria database", "space_group": "R-3c", "cell": {"a": 7.63, "c": 20.005}, "sites": [["Y", "6b", 0, 0, 0], ["Rh", "18e", 0.3196, 0, 0.25], ["Si", "6a", 0, 0, 0.25], ["Si", "36f", 0.0117, 0.2025, 0.137]]}}, "values": {"formation_energy_eV_per_atom": -0.697, "energy_above_hull_meV_per_atom": 5, "cohesive_energy_eV_per_atom": 5.53, "band_gap_eV": 0.0, "states_at_fermi_level_per_eV_per_atom": 0.12, "unenhanced_sommerfeld_coefficient_mJ_per_K2_per_mol_of_atoms": 0.28, "density_g_per_cm3": 5.97, "volume_Å3_per_atom": 15.04, "magnetic_order": "none", "dimensions_of_bonding": 3, "is_polar": false, "nearest_neighbours_Å": {"Rh–Si": 2.43, "Y–Rh": 3.07}, "neighbours": {"Y": "6 Rh at 3.07 Å and 12 Si (6 at 3.11 and 6 at 3.19 Å)", "Rh": "7 Si (3 at 2.43, 2 at 2.47 and 2 at 2.51 Å) and 2 Y at 3.07 Å", "Si1": "3 Rh at 2.43 Å and 6 Si at 2.69 Å", "Si2": "3 Rh (1 at 2.43, 1 at 2.47 and 1 at 2.51 Å), 5 Si at 2.57 to 2.77 Å and 2 Y at 3.11 and 3.19 Å"}, "lowest_mixture_of_other_formulas": [{"formula": "Y2Rh3Si5", "space_group": "C2/c", "share_of_atoms": 0.455, "formation_energy_eV_per_atom": -1.026, "structure_is_from": "the Materials Project"}, {"formula": "Rh3Si4", "space_group": "Pnma", "share_of_atoms": 0.318, "formation_energy_eV_per_atom": -0.739, "structure_is_from": "the Materials Project"}, {"formula": "Si", "share_of_atoms": 0.227}], "energy_above_that_mixture_meV_per_atom": 5}, "notes_on_the_results": {"notes": ["The relaxed crystal is itself among the listed phases, one built by analogy.", "No lower state came from starting with parallel spins."]}, "run_times": {"relaxation_and_ground_state": ["The learned potential PET-MAD, first guess at the structure, which DFT may not use (22 atoms): 13 s on 4 vCPUs (AMD EPYC).", "r²SCAN single point, 2 runs (22 atoms): 12 s (100 k-points, light settings) and 15 s (3×3×3 k-mesh, spin-polarised) on 4 vCPUs (AMD EPYC).", "r²SCAN single point, 3 runs (22 atoms): from 8 s (100 k-points, spin-polarised, light settings) to 10 s (320 k-points) on 16 vCPUs (AMD EPYC), summing to 27 s.", "r²SCAN relaxation (22 atoms, 5×5×5 k-mesh, 4 steps): 9 s on 16 vCPUs (AMD EPYC).", "r²SCAN single point with band energies, 4 runs (22 atoms, 162 k-points): from 8 s (bands at 12 k-points) to 27 s (bands at 279 k-points) on 16 vCPUs, summing to 60 s.", "Together these used 28 vCPU-minutes."]}}